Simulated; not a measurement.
{"formula": "PdPtAgZn", "space_group": "P4mm", "property": "relaxed structure and formation energy", "method": {"name": "r²SCAN", "program": "our DFT code", "known_error": "On alloys and other crystals with few anions or none in our tests, it missed measured formation enthalpies by 0.05 eV per atom and volumes by 1.5% on average. Its competing phases and elements may have used any of our builds. Put on one zero, their energies agreed within 0.13 meV per atom in nine of ten, but about one magnetic run in fifty ended in another state."}, "notes": ["A learned potential took the relaxation's first steps, and DFT finished it. No distortion of lower symmetry was looked for, except any that an order of spins or orbitals brings, so the crystal may be unstable against one.", "The values with spin–orbit coupling rest on a further run, with no atom moved. All the others leave it out. In our tests on six compounds, our DFT code and VASP differed by 0.01 eV per atom on average in the coupling's effect on the formation energy.", "The hull is built from a list of measured and predicted phases of these elements, in the same method. Most of those were relaxed by a learned potential and then loosely by DFT, which in a few left the potential's cell as it was.", "In our tests the cohesive energies of 22 transition metals missed by 0.4 eV per atom on average, and a compound carries its elements' errors in proportion.", "The states at the Fermi level are averaged over about 0.1 eV.", "The formation energy is relative to fcc Pd (ferromagnetic in r²SCAN, unlike the real metal; the moments lower that metal by about 10 meV per Pd atom), fcc Pt, fcc Ag and hcp Zn.", "Our list of phases has no other structure of this formula, so none was compared."], "structure": {"cell": {"a": 2.897, "c": 7.178}, "sites": [["Pd", "1a", 0, 0, 0], ["Pt", "1a", 0, 0, 0.4472], ["Ag", "1b", 0.5, 0.5, 0.7264], ["Zn", "1b", 0.5, 0.5, 0.2227]], "relaxed_in": "r²SCAN", "before_relaxation": {"source": "a calculated one from the Alexandria database", "space_group": "P4mm", "cell": {"a": 2.878, "c": 7.498}, "sites": [["Pd", "1a", 0, 0, 0], ["Pt", "1a", 0, 0, 0.4517], ["Ag", "1b", 0.5, 0.5, 0.7285], ["Zn", "1b", 0.5, 0.5, 0.2238]]}}, "values": {"formation_energy_eV_per_atom": -0.358, "energy_above_hull_meV_per_atom": 12, "cohesive_energy_eV_per_atom": 3.89, "band_gap_eV": 0.0, "states_at_fermi_level_per_eV_per_atom": 0.28, "unenhanced_sommerfeld_coefficient_mJ_per_K2_per_mol_of_atoms": 0.65, "density_g_per_cm3": 13.09, "volume_Å3_per_atom": 15.06, "magnetic_order": "none", "formation_energy_with_spin_orbit_eV_per_atom": -0.341, "band_gap_with_spin_orbit_eV": 0.0, "states_at_fermi_level_with_spin_orbit_per_eV_per_atom": 0.28, "dimensions_of_bonding": 3, "is_polar": true, "nearest_neighbours_Å": {"Pd–Zn": 2.6, "Pt–Zn": 2.61, "Pd–Ag": 2.84}, "neighbours": {"Pd": "4 Zn at 2.60 Å, 4 Ag at 2.84 Å and 4 Pd at 2.90 Å", "Pt": "4 Zn at 2.61 Å, 4 Ag at 2.87 Å and 4 Pt at 2.90 Å", "Ag": "4 Pd at 2.84 Å, 4 Pt at 2.87 Å and 4 Ag at 2.90 Å [cuboctahedron]", "Zn": "4 Pd at 2.60 Å, 4 Pt at 2.61 Å and 4 Zn at 2.90 Å [distorted cuboctahedron]"}, "shortest_distances_of_other_pairs_Å": {"Pd–Pt": 3.21, "Ag–Zn": 3.56}, "lowest_mixture_of_other_formulas": [{"formula": "Pd2AgZn", "space_group": "P4/mmm", "share_of_atoms": 0.5, "formation_energy_eV_per_atom": -0.383, "structure_is_from": "OQMD"}, {"formula": "PtAg", "space_group": "R-3m", "share_of_atoms": 0.25, "formation_energy_eV_per_atom": -0.082, "structure_is_from": "the Materials Project"}, {"formula": "PtZn", "space_group": "P4/mmm", "share_of_atoms": 0.25, "formation_energy_eV_per_atom": -0.632, "structure_is_from": "the Materials Project"}], "energy_above_that_mixture_meV_per_atom": 12}, "notes_on_the_results": {"notes": ["No lower state came from starting with parallel spins."]}, "run_times": {"relaxation_and_ground_state": ["The learned potential PET-MAD, first guess at the structure, which DFT may not use (4 atoms): 13 s on 4 vCPUs (Intel Xeon).", "Our DFT code, r²SCAN single point, 4 runs (4 atoms): from 9 s (144 k-points, spin-polarised) to 11 s (576 k-points, spin-polarised, light settings) on 4 vCPUs (AMD EPYC), summing to 39 s.", "Our DFT code, r²SCAN relaxation (4 atoms, 600 k-points, 5 steps): 13 s on 4 vCPUs (AMD EPYC).", "Our DFT code, r²SCAN relaxation (4 atoms, 3,468 k-points, 6 steps): 17 s on 16 vCPUs (AMD EPYC).", "Our DFT code, r²SCAN single point with band energies (4 atoms, 726 k-points, bands at 329 k-points): 19 s on 4 vCPUs (AMD EPYC).", "Our DFT code, r²SCAN single point with density of states (4 atoms, 2,250 k-points): 26 s on 4 vCPUs (AMD EPYC).", "Our DFT code, r²SCAN+SOC single point with density of states (4 atoms, 2,250 k-points): 20 s on 16 vCPUs (AMD EPYC).", "Together these used 17 vCPU-minutes."]}}